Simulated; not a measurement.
{"formula": "MnRu3Al2", "space_group": "Cmmm", "property": "plasma frequency and Fermi velocity", "method": {"name": "r²SCAN", "program": "The DFT code and BoltzTraP2 26.3.1", "known_error": "In our tests on 28 metals, its plasma frequencies missed the measured ones by 13% in the median and were mostly too high, most of all in the magnets Fe and FeSn, at 1.7 and 2.6 times the measured."}, "notes": ["BoltzTraP2 interpolated the bands from 432 irreducible k-points. The sums over the Fermi surface are at 300 K, without spin–orbit coupling. The plasma frequency is Drude's, unscreened. All electrons are taken to have one mean free path λ, which isn't calculated. Correlations that make electrons heavier are left out.", "These are the figures of the magnetic order that is given, and can change much with that order.", "The remaining notes are on the crystal's structure and ground state.", "r²SCAN can give a metal moments that are too large, or that the real one lacks, and can choose the wrong order."], "caution": "The crystal's structure or ground state is in some doubt; see the notes after the results.", "values": {"plasma_frequency_eV": 4.52, "rms_fermi_velocity_1e5_m_per_s": 4.54, "resistivity_times_mean_free_path_1e-16_ohm_m2": 12.6, "lowest_plasma_frequency_eV": 3.48, "highest_plasma_frequency_eV": 5.61, "resistivity_times_mean_free_path_along_best_axis_1e-16_ohm_m2": 8.36, "resistivity_times_mean_free_path_along_worst_axis_1e-16_ohm_m2": 20.8, "spin_polarisation_of_current_percent": -25}, "structure": {"cell": {"a": 4.214, "b": 12.619, "c": 2.992}, "sites": [["Mn", "2a", 0, 0, 0], ["Ru", "2c", 0.5, 0, 0.5], ["Ru", "4j", 0, 0.1658, 0.5], ["Al", "4i", 0, 0.3357, 0]], "relaxed_in": "r²SCAN", "starting_structure": "a calculated one from the Alexandria database"}, "ground_state": {"method": "r²SCAN", "program": "dft", "energy_above_hull_meV_per_atom": 20, "magnetic_order": "ferromagnetic", "kind_of_order_is_decided_in_this_method": false}, "notes_on_the_results": {"notes": ["The plasma frequency is 5.61 eV along c, 4.19 along a and 3.48 along b, with a root mean square of 4.52.", "The resistivity times λ is 8.36 × 10⁻¹⁶ Ω m² along c, 14.4 along a and 20.8 along b, with a harmonic mean of 12.6.", "The mean plasma frequency is 2.76 eV for the majority spin and 3.57 eV for the minority spin, which add in squares. In these sums the two spins have 0.30 and 0.20 states per eV and atom, with root-mean-square velocities of 3.60 and 5.66 × 10⁵ m/s. With one relaxation time, the current's spin polarisation is 25%, in favour of the minority spin.", "The remaining notes are on the crystal's structure and ground state.", "The magnetic order is undecided, since the lowest states are too close to rank with confidence."]}, "run_times": {"this_property": ["r²SCAN single point with band energies, 3 runs (6 atoms, 1,188 k-points, spin-polarised): from 10 s (bands at 432 k-points) to 13 s (bands at 161 k-points) on 16 vCPUs (AMD EPYC), summing to 34 s.", "BoltzTraP2, band interpolation and Boltzmann transport, 2 runs (6 atoms, 11 bands): 12 s (161 irreducible k-points) and 13 s (432 irreducible k-points) on 4 vCPUs (AMD EPYC).", "Together these used 11 vCPU-minutes."]}}